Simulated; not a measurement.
{"formula": "HfNiSi3", "space_group": "Cmmm", "property": "electric field gradients and quadrupole couplings", "method": {"name": "r²SCAN", "program": "our DFT code", "known_error": "In our tests on 74 crystals, 83 quadrupole couplings of various elements lay typically 10% from the measured ones, and within 25% four times in five, though small ones can be far off."}, "notes": ["The gradients are for atoms at rest. Vzz is the tensor's principal value of largest size. A coupling is the size of eQVzz/h, for the isotope's tabulated quadrupole moment Q (Stone, IAEA, INDC(NDS)-0833, 2021). A site's number counts its element's sites in the structure's order.", "Spin–orbit coupling is left out, which can move the gradients at and beside Hf. In our tests it moved some heavy elements' by next to nothing, and Bi's in Bi₂Se₃ by over half.", "The gradient at Ni is less sure than the known error says. In our repeats of gradients over 0.3 × 10²¹ V/m² that passed our other checks, our DFT code's and VASP's sizes differed by over a quarter at 17 of 48 sites of Ni and 12 of 44 of Ir, against 4% of all others."], "caution": "Some of these results are doubtful; see the notes after them.", "structure": {"cell": {"a": 3.881, "b": 20.125, "c": 3.762}, "sites": [["Hf", "4i", 0, 0.1731, 0], ["Ni", "4j", 0, 0.3864, 0.5], ["Si", "4i", 0, 0.4422, 0], ["Si", "4j", 0, 0.0584, 0.5], ["Si", "4j", 0, 0.2797, 0.5]], "relaxed_in": "r²SCAN", "starting_structure": "a calculated one from the Open Quantum Materials Database"}, "values": {"sites": {"Hf": {"Vzz_1e21_V_per_m2": -3.5, "asymmetry": 0.18, "Vzz_axis": "along c", "isotope": "177Hf", "quadrupole_coupling_size_MHz": 285, "highest_NQR_line_MHz": 60.8}, "Ni": {"Vzz_1e21_V_per_m2": 1.28, "asymmetry": 0.18, "isotope": "61Ni", "quadrupole_coupling_size_MHz": 5.01, "highest_NQR_line_MHz": 2.52}, "Si1": {"Vzz_1e21_V_per_m2": 4.89, "asymmetry": 0.19}, "Si2": {"Vzz_1e21_V_per_m2": 3.76, "asymmetry": 0.34}, "Si3": {"Vzz_1e21_V_per_m2": -2.88, "asymmetry": 0.47}}}, "ground_state": {"method": "r²SCAN", "program": "our DFT code", "energy_above_hull_meV_per_atom": 31, "magnetic_order": "none"}, "notes_on_the_results": {"notes": ["At Ni, Si1, Si2 and Si3, a coarser mesh of k-points may change the gradient by up to a quarter, or by 0.04 × 10²¹ V/m² where it is small."]}, "run_times": {"this_property": ["Our DFT code, r²SCAN single point with electric field gradients, 2 runs (10 atoms): 20 s (1,280 k-points) and 40 s (2,700 k-points) on 16 vCPUs (Intel Xeon)."]}}